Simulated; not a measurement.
{"material": "amorphous SiO₂/largely crystalline HfO₂ with an oxide layer of 75% Lu and 25% Ge", "family": "dipole layers between amorphous silica and largely crystalline hafnia", "design": {"dopant": "Ge", "codopant": "Lu", "share": 75}, "added_cations_1e14_per_cm2": {"Ge": 1.81, "Lu": 5.44}, "method": "Learned potentials made this structure. NEP89 quenched the two films, and PET-MAD relaxed them, and then, with every mass set to 25 u, melted the middle of the stack at 5000 K, held it at 3200 K for 4.5 ps, cooled it to 1400 K in 9 ps and then to 100 K, and relaxed it. r²SCAN at 500 eV (PAW, Γ point, dipole correction) then relaxed it for up to 12 steps, towards 0.12 eV/Å. Atoms tagged 0 stayed where the potentials put them, and those tagged 2 moved as one body. The undoped stacks' and crystalline oxides' values were calculated beforehand in the DFT code, with the same PAW files. A threshold shift is the vacuum step of a blank, which is the same stack with a layer of HfO₂, less this stack's.", "check_against_measurements": "This method missed its check: for six elements, differences between mean shifts were 0.32 V off, where 0.25 was allowed and predicting no change gives 0.44. That supports a large change's direction, and not its size. The other quantities are unchecked. No measured shift was compared for Ge. No measured shift was compared for Lu.", "limits": "There is no silicon channel, gate metal or fixed charge, and the layer was put at the interface by hand. The potentials have no explicit long-range electrostatics. PET-MAD's energies favour large dipoles more than r²SCAN's do, so it probably exaggerates differences between layers. The slab's free faces can set its gap. The melt's height is fixed by an assumed volume for each oxide, which the added thickness mostly repeats.", "note": "This is one small glass. Its step scatters from glass to glass by 0.6 to 1.2 V, depending on the layer, so only the mean of many is a prediction. A state's shares are as the DFT code divides it among the atoms, and another division would give other shares.", "zero_of_the_shifts": "The blank only adds HfO₂ to HfO₂, which should shift nothing, yet its vacuum step lies 0.26 ± 0.05 V from that of the stack with no layer, for an unknown cause. So the zero of these shifts is unsure by about that much, and those from the blank were mostly more negative than the measured ones. This layer's mean shift is negative from the blank and positive from the stack with no layer, so the calculation doesn't show which way it moves a threshold.", "threshold_shift_of_all_cells_V": {"mean": -0.256, "standard_error": 0.082, "cells": 127, "mean_from_the_stack_with_no_layer": 0.015}, "r2SCAN": {"vacuum_step_hafnia_less_silica_eV": -0.835, "slab_gap_eV": 4.431, "highest_filled_state_shares": {"O": 0.94, "Si": 0.0, "Hf": 0.05, "Lu": 0.01, "Ge": 0.0}, "lowest_empty_state_shares": {"O": 0.57, "Si": 0.03, "Hf": 0.29, "Lu": 0.04, "Ge": 0.06}, "threshold_shift_V": -1.551, "largest_force_left_eV_per_angstrom": 0.081, "dopants": {"Ge": {"effective_coordination_number": 4.31, "oxygen_bond_angstrom": 1.779, "share_of_its_oxygens_on_Si": 0.12, "share_of_its_oxygens_on_Hf": 0.88}, "Lu": {"effective_coordination_number": 5.34, "oxygen_bond_angstrom": 2.196, "share_of_its_oxygens_on_Si": 0.42, "share_of_its_oxygens_on_Hf": 0.69}}, "Si_O_Si_bridges": 42, "oxygens_on_one_Si": 12, "O_O_bonds": 0}, "structure_from_the_learned_potentials": {"cell_angstrom": [10.5, 10.5, 29.0], "elements": "O Si Si Si O O O Si O O O Si Si O Si O Si Si Si O Si O O Si O O O Si Si O O O O O Si O O Si O O Si O O O O Si O O Si O O O O Si O Si O O O Si Si O O Si O O O O O O O O Hf O O Hf O O O O Hf O O Hf Hf O Hf O O O Hf O Hf O O O O O Hf O Hf O O O Hf O O Hf O O Hf Hf O O Hf O O O O Hf Hf O O O O Hf O Hf O O Hf O O O Hf O O O Hf O Hf O O Hf Lu O Ge Ge Lu O O O Lu O Lu Lu O O O O O Lu O O O", "tags": "111000111110010001101110010110011100010110000011001010110000011100100001212122111212211222111112212121112212111121222211221111222212112222221121111111111111111111111", "positions_angstrom": [[3.997, 3.427, 9.877], [4.838, 4.124, 11.086], [5.269, 6.804, 9.583], [1.159, 3.825, 5.932], [6.919, 7.622, 5.948], [6.469, 1.469, 6.169], [10.084, 4.207, 9.861], [9.92, 4.628, 11.446], [7.68, 1.389, 11.231], [6.974, 7.012, 14.151], [0.884, 4.467, 12.042], [8.874, 3.632, 6.258], [10.361, 4.846, 8.433], [6.748, 2.634, 13.426], [3.841, 4.795, 5.736], [1.033, 4.197, 7.519], [7.846, 0.888, 6.847], [7.127, 8.694, 9.835], [4.325, 9.52, 9.981], [4.77, 3.497, 5.337], [5.899, 7.798, 15.04], [9.918, 0.905, 10.044], [0.164, 2.809, 14.094], [8.081, 8.376, 6.832], [1.217, 0.791, 8.169], [9.114, 5.991, 11.65], [1.856, 8.238, 7.35], [1.108, 5.992, 14.893], [0.558, 10.429, 9.362], [8.982, 2.022, 6.551], [10.392, 9.069, 8.802], [4.222, 3.827, 12.54], [4.12, 7.908, 9.904], [5.335, 7.102, 16.433], [2.26, 1.358, 7.066], [3.602, 4.779, 7.335], [3.718, 9.927, 8.559], [8.324, 0.576, 9.976], [2.317, 4.683, 5.144], [8.944, 3.346, 12.069], [7.382, 2.855, 11.968], [7.567, 8.204, 8.391], [1.594, 2.268, 5.917], [10.159, 4.002, 5.306], [4.715, 6.122, 5.414], [6.066, 3.047, 6.22], [1.437, 0.984, 12.549], [8.301, 9.524, 10.553], [0.318, 7.854, 7.825], [0.245, 6.421, 8.599], [1.429, 9.834, 10.571], [8.157, 9.908, 6.29], [3.754, 10.319, 11.278], [4.162, 3.597, 8.278], [2.292, 8.975, 12.999], [3.001, 8.508, 14.41], [7.372, 3.883, 5.696], [3.384, 2.216, 7.878], [7.768, 0.681, 8.432], [3.17, 9.232, 7.183], [5.41, 7.195, 6.424], [4.772, 5.61, 10.488], [6.593, 7.308, 10.435], [2.239, 10.198, 11.932], [5.585, 6.609, 7.939], [2.811, 0.039, 6.29], [5.92, 9.788, 9.899], [9.612, 7.793, 6.704], [8.996, 4.578, 7.58], [4.389, 8.449, 6.492], [5.712, 3.369, 7.792], [2.214, 7.196, 14.999], [4.323, 0.038, 23.428], [8.152, 5.296, 16.508], [5.796, 0.039, 22.043], [3.132, 7.027, 19.694], [3.031, 8.795, 23.8], [8.316, 7.037, 21.848], [2.264, 7.07, 17.899], [4.236, 5.335, 18.611], [5.111, 3.058, 14.631], [8.319, 3.538, 21.85], [7.02, 6.914, 18.342], [4.323, 3.538, 23.43], [6.907, 5.291, 22.334], [4.468, 8.543, 19.587], [6.305, 5.372, 17.287], [5.79, 7.039, 22.04], [0.224, 1.788, 23.851], [0.224, 8.79, 23.853], [3.474, 10.386, 19.622], [9.045, 9.599, 13.746], [8.127, 3.525, 19.784], [4.348, 1.903, 19.527], [10.108, 8.901, 16.415], [3.07, 0.039, 21.842], [5.471, 8.787, 23.856], [9.706, 8.739, 19.845], [9.575, 3.538, 23.431], [7.242, 5.315, 20.339], [1.657, 5.293, 22.329], [10.13, 0.102, 18.327], [2.325, 3.614, 17.9], [9.56, 2.028, 19.695], [1.66, 1.79, 22.327], [0.539, 7.042, 22.038], [6.715, 9.076, 15.734], [6.91, 1.788, 22.336], [1.841, 2.039, 20.144], [7.116, 1.656, 20.165], [8.614, 9.869, 15.73], [8.422, 7.046, 19.744], [5.795, 3.539, 22.044], [4.654, 10.445, 17.922], [1.66, 8.791, 22.326], [0.544, 0.04, 22.037], [0.222, 5.29, 23.853], [5.469, 5.29, 23.856], [9.47, 4.878, 19.129], [0.686, 1.802, 18.486], [9.573, 7.039, 23.43], [8.321, 0.032, 21.85], [9.806, 7.008, 18.151], [7.217, 8.83, 20.126], [6.757, 3.629, 18.252], [8.584, 0.032, 19.698], [3.068, 3.541, 21.846], [9.578, 0.036, 23.43], [8.282, 5.291, 23.804], [8.284, 1.791, 23.805], [0.504, 8.704, 18.251], [3.028, 5.295, 23.8], [2.182, 4.747, 14.784], [9.037, 1.283, 15.258], [6.909, 8.789, 22.334], [3.064, 7.048, 21.844], [0.543, 3.541, 22.038], [3.032, 1.792, 23.799], [4.32, 7.041, 23.429], [5.472, 1.788, 23.856], [3.23, 3.583, 19.729], [1.927, 8.715, 20.072], [8.282, 8.788, 23.806], [2.915, 5.277, 16.925], [6.038, 1.596, 18.154], [2.906, 9.642, 15.499], [9.676, 5.309, 17.405], [10.323, 2.422, 15.73], [6.023, 8.774, 18.042], [10.3, 6.386, 14.139], [0.709, 5.54, 16.47], [2.128, 5.284, 20.263], [3.277, 0.896, 16.347], [7.521, 10.448, 17.915], [2.112, 3.255, 13.165], [8.777, 7.342, 13.184], [1.17, 1.584, 16.431], [6.411, 3.702, 11.02], [4.763, 4.571, 16.004], [4.576, 8.157, 14.145], [2.094, 0.139, 18.251], [9.771, 1.109, 13.042], [9.915, 3.306, 17.189], [3.414, 2.142, 14.526], [5.414, 1.847, 16.129]]}, "structure_after_r2SCAN": {"cell_angstrom": [10.5, 10.5, 29.0], "elements": "O Si Si Si O O O Si O O O Si Si O Si O Si Si Si O Si O O Si O O O Si Si O O O O O Si O O Si O O Si O O O O Si O O Si O O O O Si O Si O O O Si Si O O Si O O O O O O O O Hf O O Hf O O O O Hf O O Hf Hf O Hf O O O Hf O Hf O O O O O Hf O Hf O O O Hf O O Hf O O Hf Hf O O Hf O O O O Hf Hf O O O O Hf O Hf O O Hf O O O Hf O O O Hf O Hf O O Hf Lu O Ge Ge Lu O O O Lu O Lu Lu O O O O O Lu O O O", "tags": "111000111110010001101110010110011100010110000011001010110000011100100001212122111212211222111112212121112212111121222211221111222212112222221121111111111111111111111", "positions_angstrom": [[4.138, 3.359, 9.884], [5.048, 4.161, 10.972], [5.301, 6.845, 9.564], [1.159, 3.825, 5.932], [6.919, 7.622, 5.948], [6.469, 1.469, 6.169], [10.134, 4.139, 9.817], [10.144, 4.64, 11.375], [7.732, 1.477, 11.126], [7.437, 7.181, 13.976], [1.151, 4.46, 11.825], [8.874, 3.632, 6.258], [10.361, 4.846, 8.433], [6.995, 2.769, 13.306], [3.841, 4.795, 5.736], [1.033, 4.197, 7.519], [7.846, 0.888, 6.847], [7.167, 8.694, 9.844], [4.394, 9.555, 9.948], [4.77, 3.497, 5.337], [6.365, 8.006, 14.833], [9.974, 0.878, 10.068], [0.48, 2.992, 13.921], [8.081, 8.376, 6.832], [1.217, 0.791, 8.169], [9.385, 6.027, 11.574], [1.856, 8.238, 7.35], [1.646, 6.098, 14.65], [0.608, 10.404, 9.374], [8.982, 2.022, 6.551], [10.392, 9.069, 8.802], [4.523, 3.927, 12.457], [4.167, 7.949, 9.936], [5.817, 7.316, 16.23], [2.26, 1.358, 7.066], [3.602, 4.779, 7.335], [3.718, 9.927, 8.559], [8.372, 0.579, 9.956], [2.317, 4.683, 5.144], [9.154, 3.375, 11.993], [7.579, 2.957, 11.836], [7.567, 8.204, 8.391], [1.594, 2.268, 5.917], [10.159, 4.002, 5.306], [4.715, 6.122, 5.414], [6.066, 3.047, 6.22], [1.65, 1.063, 12.45], [8.334, 9.532, 10.56], [0.318, 7.854, 7.825], [0.245, 6.421, 8.599], [1.498, 9.806, 10.579], [8.157, 9.908, 6.29], [3.862, 10.445, 11.185], [4.162, 3.597, 8.278], [2.593, 9.041, 12.948], [3.478, 8.613, 14.275], [7.372, 3.883, 5.696], [3.384, 2.216, 7.878], [7.768, 0.681, 8.432], [3.17, 9.232, 7.183], [5.41, 7.195, 6.424], [4.77, 5.602, 10.356], [6.622, 7.311, 10.438], [2.395, 10.241, 11.88], [5.585, 6.609, 7.939], [2.811, 0.039, 6.29], [5.981, 9.801, 9.852], [9.612, 7.793, 6.704], [8.996, 4.578, 7.58], [4.389, 8.449, 6.492], [5.712, 3.369, 7.792], [2.86, 7.203, 14.863], [4.988, 0.24, 23.173], [8.726, 5.495, 16.232], [6.46, 0.241, 21.788], [3.724, 7.235, 19.454], [3.695, 8.998, 23.545], [8.98, 7.239, 21.594], [2.774, 7.298, 17.694], [4.79, 5.563, 18.352], [5.387, 3.25, 14.439], [8.983, 3.74, 21.595], [7.579, 7.057, 18.093], [4.988, 3.741, 23.176], [7.572, 5.493, 22.079], [5.066, 8.726, 19.356], [6.875, 5.562, 16.993], [6.455, 7.242, 21.786], [0.889, 1.99, 23.596], [0.888, 8.992, 23.598], [4.071, 10.58, 19.393], [9.43, 9.787, 13.59], [8.731, 3.726, 19.523], [4.966, 2.109, 19.298], [10.661, 9.122, 16.181], [3.734, 0.242, 21.587], [6.136, 8.989, 23.601], [10.317, 8.911, 19.588], [10.24, 3.74, 23.176], [7.856, 5.505, 20.09], [2.321, 5.495, 22.074], [10.745, 0.301, 18.112], [2.9, 3.797, 17.651], [10.175, 2.232, 19.473], [2.325, 1.992, 22.072], [1.204, 7.244, 21.783], [7.181, 9.277, 15.518], [7.575, 1.991, 22.081], [2.46, 2.251, 19.908], [7.741, 1.849, 19.892], [9.091, 10.045, 15.62], [9.017, 7.224, 19.476], [6.46, 3.742, 21.789], [5.242, 10.627, 17.702], [2.324, 8.993, 22.071], [1.209, 0.242, 21.782], [0.886, 5.492, 23.598], [6.133, 5.492, 23.602], [10.065, 5.112, 18.897], [1.28, 2.022, 18.27], [10.238, 7.241, 23.175], [8.986, 0.235, 21.595], [10.339, 7.214, 17.848], [7.834, 9.028, 19.855], [7.337, 3.848, 17.992], [9.206, 0.219, 19.448], [3.732, 3.743, 21.592], [10.242, 0.238, 23.175], [8.946, 5.493, 23.549], [8.949, 1.993, 23.55], [1.084, 8.877, 17.985], [3.692, 5.497, 23.545], [2.622, 4.802, 14.484], [9.436, 1.458, 15.156], [7.573, 8.991, 22.079], [3.728, 7.25, 21.589], [1.207, 3.743, 21.783], [3.696, 1.994, 23.544], [4.985, 7.243, 23.174], [6.136, 1.991, 23.601], [3.837, 3.78, 19.466], [2.547, 8.939, 19.842], [8.946, 8.99, 23.552], [3.464, 5.515, 16.697], [6.615, 1.791, 17.908], [3.372, 9.705, 15.4], [10.232, 5.504, 17.159], [10.764, 2.58, 15.565], [6.594, 8.944, 17.824], [10.894, 6.631, 13.885], [1.262, 5.7, 16.234], [2.745, 5.478, 20.016], [3.774, 1.021, 16.155], [8.13, 10.62, 17.631], [2.422, 3.265, 12.965], [9.251, 7.526, 13.022], [1.649, 1.75, 16.193], [6.645, 3.854, 10.881], [5.234, 4.826, 15.749], [5.057, 8.371, 13.906], [2.687, 0.383, 18.04], [10.015, 1.288, 12.918], [10.441, 3.507, 17.011], [3.779, 2.18, 14.307], [5.79, 2.11, 15.97]]}, "run_times": ["melt and quench of 2 cells with the learned potential PET-MAD, 64 runs (165 atoms): 2,014 to 6,081 s each on 4 vCPUs (AMD EPYC, Intel Xeon).", "r²SCAN relaxation, 128 runs (165 atoms): 111 to 1,196 s each on 16 vCPUs (AMD EPYC, Intel Xeon).", "HSE06 single point, 4 runs (165 atoms): 721 to 975 s each on 16 vCPUs (AMD EPYC, Intel Xeon)."]}